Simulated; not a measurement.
{"subject": "A step of wet etching: the Si–O bond of Si(OSiH₃)₂Cl–OSiH₃, attacked in water by water, with 3 further water molecules", "context": "The cluster is a free molecule that stands for one site of SiO₂, with no lattice to hold it. The etchant is met in rinses and every aqueous bath. Clusters and etchants are crossed systematically, so this needn't be a workable etch, and one step's rate isn't a film's etch rate.", "cluster_smiles": "[SiH3]O[Si:1](Cl)(O[SiH3])[O:2][SiH3]", "etchant_smiles": "[OH2:3]", "numbered_atoms": "1 is the centre, 2 leaves it, and 3 or an atom like it attacks. Protons on N, O, S and halogens are free to move, so the names are of the starting forms.", "total_charge": 0, "method": {"search": "A learned potential (OrbMol-v2), with a correction for the solvent that we fitted to DFT, searched at random for the complexes, intermediates and saddles, with protons passing directly or by way of the other molecules. It kept only paths on which the named etchant breaks the named bond, though a water may bind the centre too, and which leave the cluster's other bonds whole. So an attack by another of the molecules, on another bond or on a capping group may be faster. Most of that search ran on a quicker network that we taught to copy the potential, which then refined the lowest. All structures are closed shells, so no path by way of radicals, or of the solid's own electrons and holes, was searched.", "structures_and_vibrations": "B3LYP-D4 in PySCF, in a C-PCM continuum of water with SMD's radii (but at least 2 Å for metals), then converged the lowest candidates, followed each saddle downhill to both its ends by relaxations in short steps, and gave the vibrations, by differences of its forces. Its basis is def2-SVP on H to F, and def2-TZVP on heavier atoms without the main groups' f functions, with diffuse functions on N, chalcogens and halogens. Every structure, vibration and energy here is from DFT or beyond. ", "energies": "Final energies are single points by PySCF, in the def2-TZVPD basis with density fitting, in SMD's continuum of water at 25 °C, with SMD18's radii for Br and I and at least 2 Å for each metal. Elements past Kr have def2's scalar-relativistic core potentials, and there is no other relativity, no spin–orbit coupling and no counterpoise correction. The second continuum is C-PCM, with 1.2 times the van der Waals radii (1.32 Å for H, and at least 2.4 Å for metals) and no surface tensions. The values in a vacuum are on the same structures. There most ions with two or more negative charges don't bind their last electrons, which only the basis holds in. CCSD(T) is a composite estimate of its basis limit in a vacuum, with ωB97M-V's solvation energy added: Hartree–Fock in quadruple zeta, MP2's correlation extrapolated from triple and quadruple zeta (both by PySCF), and Psi4's DLPNO-CCSD(T) less its local MP2 in triple zeta, with its normal cut-offs, but for a tight one on pairs and looser ones on triples. The bases are jun-cc-pV(n+d)Z for H, B to F and Al to Cl, cc-pwCVnZ for the d block, and aug-cc-pwCVnZ less its highest diffuse shell for the heavier p block, with core potentials from Cu on. The d block's outer cores and the heavier p block's d shells are correlated, and other cores are frozen. On 14 small reactions of ours, the local approximation was 0.014 eV (0.6% of their mean size) from canonical CCSD(T) on average, and at most 0.04 eV (3%), and bound every complex a little too weakly.", "charges_and_bond_orders": "Charges, Wiberg's bond orders (both in intrinsic atomic orbitals) and frontier levels are ωB97M-V's in SMD. Atoms are numbered by their lines in that point's own structure, and angles are in degrees.", "free_energies": "A free energy adds to each method's energy the zero-point and thermal terms of a rigid rotor and harmonic oscillator, with Grimme's free-rotor entropy for soft modes, at 1 mol/L. Each state is the lowest arrangement that was found for it, with no symmetry number or entropy of conformers, so values are for one bond. Changes of conformer and of hydrogen bonds, the moves of protons away from an intermediate's centre or within the reactants' and products' complexes, and a metal's uptake of water are all taken to be fast.", "barriers_and_rates": "The barrier is the largest rise in free energy along the path, from the separate reactants, their complex, or any intermediate that is reached before that rise's top. B3LYP-D4, with estimated thermal terms, judges which minima off the path are so reached. But where such a minimum seemed deep enough to raise the barrier, and its way in lay within about 30 kJ/mol of that top, ωB97M-V at 25 °C settles it for all methods. Every method's barrier is along the path that is lowest by ωB97M-V, which needn't be its own lowest. Rates are Eyring's, with no tunnelling or recrossing. The continuum is that of pure water at 25 °C at every temperature, which is a rough stand-in for a hot or concentrated bath, and its own entropy is counted in the energy. Bringing molecules together costs a gas's entropy here, so a barrier from the separate reactants probably grows too fast with temperature, by roughly 15 kJ/mol in 100 K, and these rates give no reliable activation energy."}, "known_errors": "These calculations missed their check against measurements, in every method. On 31 measured rates of molecules in water, ωB97M-V's barriers are 13 kJ/mol (17%) off on average, which is over a hundredfold in rate. It orders 49 of 53 clearly different pairs of molecules' rates rightly, but its differences are about as far off as the measured ones are large. Against 19 etch rates of Si, Ge and their compounds, each taken as one site's barrier, it's 27 kJ/mol (30%) off, and orders only 16 of 21 clear pairs rightly, so it doesn't predict selectivities. Its 22 activation energies are 30 kJ/mol (51%) too low on average. No molecule tested an oxidation, fluoride's attack on Si, or any bond of Si or Ge but Si–O, and nothing tested HfO₂, ZrO₂, a low-k film or any III–V compound but AlN. For Si–O bonds, ωB97M-V's barriers are 13 kJ/mol (19%) too high on average for four methylsiloxanes with H₃O⁺ and OH⁻, but 30 (30%) too low against six etch rates of silica. In our own tests, three new searches in place of the one, with an earlier and less thorough way of following them up, moved 102 barriers by 4 kJ/mol (6%) on average, 13 of them by over 10, and by at most 26. Converging and vibrating the structures again in a triple-zeta basis on every atom moved 21 smaller cases' barriers by 1.2 kJ/mol (1.4%) on average, and by at most 4. The forces leave out the grid's response. Adding it, on a finer grid, moved 34 structures' free energies by 0.3 kJ/mol on average (0.4% of a typical barrier), and by at most 3.", "separate_reactants": {"about": "The zero of every level is the cluster alone at 1 mol/L, and the etchant together with its waters at 13.8 mol/L, which is pure water's 55.3 shared among such clusters, each in the continuum.", "cluster": {"centre": "Si3", "centre's_charge": 1.79, "centre's_neighbours": [{"atoms": "Si3–O7", "group": "O(Si), which leaves", "length_ang": 1.606, "bond_order": 0.75, "charge": -1.01, "hydrogen_bonds_accepted": 0}, {"atoms": "Si3–O2", "group": "O(Si)", "length_ang": 1.607, "bond_order": 0.74, "charge": -1.01, "hydrogen_bonds_accepted": 0, "angle_from_the_leaving_atom": 111}, {"atoms": "Si3–Cl4", "group": "Cl", "length_ang": 2.071, "bond_order": 0.84, "charge": -0.37, "hydrogen_bonds_accepted": 0, "angle_from_the_leaving_atom": 109}, {"atoms": "Si3–O5", "group": "O(Si)", "length_ang": 1.607, "bond_order": 0.75, "charge": -1.01, "hydrogen_bonds_accepted": 0, "angle_from_the_leaving_atom": 109}], "highest_filled_eV": -11.166, "lowest_empty_eV": 0.632, "imaginary_modes_counted_as_real_per_cm": ["17i", "7i"]}, "etchant_with_its_waters": {"molecules": "4 H₂O", "highest_filled_eV": -11.552}}, "mechanism": "associative: the centre takes a new group, and the bond breaks afterwards", "lowest_path_found": [{"point": "the reactants' complex", "molecules": "Si₄H₉O₃Cl + 4 H₂O", "free_energy_at_25_C_kJ_per_mol": {"ωB97M-V": 27.7, "PBE0-D3(BJ)": 26.6, "r²SCAN-D4": 25.6, "LC-ωPBE-D3(BJ)": 26.6, "ωB97M-V in C-PCM": 34.5}, "energy_without_thermal_terms_by_ωB97M-V_kJ_per_mol": -26.5, "centre": "Si3", "centre's_charge": 1.77, "centre's_neighbours": [{"atoms": "Si3–O7", "group": "O(Si), which leaves", "length_ang": 1.616, "bond_order": 0.73, "charge": -1.01, "hydrogen_bonds_accepted": 1}, {"atoms": "Si3–O2", "group": "O(Si)", "length_ang": 1.61, "bond_order": 0.75, "charge": -1.0, "hydrogen_bonds_accepted": 0, "angle_from_the_leaving_atom": 112}, {"atoms": "Si3–Cl4", "group": "Cl", "length_ang": 2.069, "bond_order": 0.85, "charge": -0.36, "hydrogen_bonds_accepted": 0, "angle_from_the_leaving_atom": 108}, {"atoms": "Si3–O5", "group": "O(Si)", "length_ang": 1.601, "bond_order": 0.76, "charge": -1.0, "hydrogen_bonds_accepted": 0, "angle_from_the_leaving_atom": 110}]}, {"point": "saddle 1", "what": "Between the two ends of its descents, Si3–O11 forms.", "unstable_mode_per_cm": "134i", "that_mode_mostly_changes": ["Si3–O11"], "free_energy_at_25_C_kJ_per_mol": {"ωB97M-V": 47.2, "PBE0-D3(BJ)": 53.4, "r²SCAN-D4": 49.2, "LC-ωPBE-D3(BJ)": 50.8, "ωB97M-V in C-PCM": 48.2}, "energy_without_thermal_terms_by_ωB97M-V_kJ_per_mol": -12.0, "centre": "Si3", "centre's_charge": 1.76, "centre's_neighbours": [{"atoms": "Si3–O7", "group": "O(Si), which leaves", "length_ang": 1.629, "bond_order": 0.72, "charge": -1.0, "hydrogen_bonds_accepted": 1}, {"atoms": "Si3–O2", "group": "O(Si)", "length_ang": 1.616, "bond_order": 0.74, "charge": -1.0, "hydrogen_bonds_accepted": 0, "angle_from_the_leaving_atom": 118}, {"atoms": "Si3–Cl4", "group": "Cl", "length_ang": 2.163, "bond_order": 0.71, "charge": -0.43, "hydrogen_bonds_accepted": 0, "angle_from_the_leaving_atom": 98}, {"atoms": "Si3–O5", "group": "O(Si)", "length_ang": 1.614, "bond_order": 0.75, "charge": -1.0, "hydrogen_bonds_accepted": 0, "angle_from_the_leaving_atom": 116}, {"atoms": "Si3–O11", "group": "OH₂", "length_ang": 2.331, "bond_order": 0.18, "charge": -0.74, "hydrogen_bonds_accepted": 0, "angle_from_the_leaving_atom": 81}]}, {"point": "intermediate 1", "what": "an adduct", "molecules": "Si₄H₁₁O₄Cl + 3 H₂O", "free_energy_at_25_C_kJ_per_mol": {"ωB97M-V": 38.9, "PBE0-D3(BJ)": 41.9, "r²SCAN-D4": 36.6, "LC-ωPBE-D3(BJ)": 41.6, "ωB97M-V in C-PCM": 44.5}, "energy_without_thermal_terms_by_ωB97M-V_kJ_per_mol": -24.2, "centre": "Si3", "centre's_charge": 1.8, "centre's_neighbours": [{"atoms": "Si3–O7", "group": "O(Si), which leaves", "length_ang": 1.628, "bond_order": 0.73, "charge": -1.01, "hydrogen_bonds_accepted": 0}, {"atoms": "Si3–O2", "group": "O(Si)", "length_ang": 1.627, "bond_order": 0.72, "charge": -1.01, "hydrogen_bonds_accepted": 0, "angle_from_the_leaving_atom": 122}, {"atoms": "Si3–Cl4", "group": "Cl", "length_ang": 2.359, "bond_order": 0.5, "charge": -0.53, "hydrogen_bonds_accepted": 0, "angle_from_the_leaving_atom": 91}, {"atoms": "Si3–O5", "group": "O(Si)", "length_ang": 1.63, "bond_order": 0.73, "charge": -1.01, "hydrogen_bonds_accepted": 0, "angle_from_the_leaving_atom": 119}, {"atoms": "Si3–O12", "group": "OH₂", "length_ang": 1.886, "bond_order": 0.39, "charge": -0.68, "hydrogen_bonds_accepted": 1, "angle_from_the_leaving_atom": 88}]}, {"point": "saddle 2", "what": "Between the two ends of its descents, H22 moves from O12 to O9.", "unstable_mode_per_cm": "478i", "that_mode_mostly_changes": ["O12–H22", "O9–H22"], "free_energy_at_25_C_kJ_per_mol": {"ωB97M-V": 67.0, "PBE0-D3(BJ)": 64.5, "r²SCAN-D4": 58.6, "LC-ωPBE-D3(BJ)": 64.5, "ωB97M-V in C-PCM": 74.5}, "energy_without_thermal_terms_by_ωB97M-V_kJ_per_mol": 6.9, "centre": "Si3", "centre's_charge": 1.72, "centre's_neighbours": [{"atoms": "Si3–O7", "group": "O(Si), which leaves", "length_ang": 1.722, "bond_order": 0.58, "charge": -1.02, "hydrogen_bonds_accepted": 0}, {"atoms": "Si3–O2", "group": "O(Si)", "length_ang": 1.678, "bond_order": 0.65, "charge": -1.0, "hydrogen_bonds_accepted": 1, "angle_from_the_leaving_atom": 93}, {"atoms": "Si3–Cl4", "group": "Cl", "length_ang": 2.177, "bond_order": 0.72, "charge": -0.43, "hydrogen_bonds_accepted": 0, "angle_from_the_leaving_atom": 90}, {"atoms": "Si3–O5", "group": "O(Si)", "length_ang": 1.662, "bond_order": 0.68, "charge": -1.01, "hydrogen_bonds_accepted": 0, "angle_from_the_leaving_atom": 93}, {"atoms": "Si3–O12", "group": "OH", "length_ang": 1.807, "bond_order": 0.5, "charge": -0.78, "hydrogen_bonds_accepted": 1, "angle_from_the_leaving_atom": 176}], "other_changing_bonds": [{"atoms": "O9–H22", "length_ang": 1.184, "bond_order": 0.44}, {"atoms": "O12–H22", "length_ang": 1.232, "bond_order": 0.39}]}, {"point": "intermediate 2", "what": "an adduct", "molecules": "Si₄H₁₀O₄Cl⁻ + H₃O⁺ + 2 H₂O", "free_energy_at_25_C_kJ_per_mol": {"ωB97M-V": 57.6, "PBE0-D3(BJ)": 56.8, "r²SCAN-D4": 49.2, "LC-ωPBE-D3(BJ)": 59.1, "ωB97M-V in C-PCM": 64.7}, "energy_without_thermal_terms_by_ωB97M-V_kJ_per_mol": -5.7, "centre": "Si3", "centre's_charge": 1.8, "centre's_neighbours": [{"atoms": "Si3–O7", "group": "O(Si), which leaves", "length_ang": 1.758, "bond_order": 0.53, "charge": -0.99, "hydrogen_bonds_accepted": 1}, {"atoms": "Si3–O2", "group": "O(Si)", "length_ang": 1.638, "bond_order": 0.7, "charge": -1.0, "hydrogen_bonds_accepted": 0, "angle_from_the_leaving_atom": 93}, {"atoms": "Si3–Cl4", "group": "Cl", "length_ang": 2.47, "bond_order": 0.43, "charge": -0.63, "hydrogen_bonds_accepted": 0, "angle_from_the_leaving_atom": 177}, {"atoms": "Si3–O5", "group": "O(Si)", "length_ang": 1.64, "bond_order": 0.7, "charge": -1.01, "hydrogen_bonds_accepted": 0, "angle_from_the_leaving_atom": 96}, {"atoms": "Si3–O11", "group": "OH", "length_ang": 1.666, "bond_order": 0.71, "charge": -0.86, "hydrogen_bonds_accepted": 1, "angle_from_the_leaving_atom": 94}]}, {"point": "saddle 3", "what": "Between the two ends of its descents, H28 moves from O9 to O7.", "unstable_mode_per_cm": "536i", "that_mode_mostly_changes": ["O9–H28", "O7–H28"], "free_energy_at_25_C_kJ_per_mol": {"ωB97M-V": 57.5, "PBE0-D3(BJ)": 55.6, "r²SCAN-D4": 49.4, "LC-ωPBE-D3(BJ)": 55.8, "ωB97M-V in C-PCM": 61.4}, "energy_without_thermal_terms_by_ωB97M-V_kJ_per_mol": -1.4, "note": "By ωB97M-V, with the thermal terms, it lies under a neighbouring minimum, and so is no barrier from that side.", "centre": "Si3", "centre's_charge": 1.77, "centre's_neighbours": [{"atoms": "Si3–O7", "group": "OH(Si), which leaves", "length_ang": 1.858, "bond_order": 0.43, "charge": -0.9, "hydrogen_bonds_accepted": 0}, {"atoms": "Si3–O2", "group": "O(Si)", "length_ang": 1.642, "bond_order": 0.69, "charge": -1.0, "hydrogen_bonds_accepted": 0, "angle_from_the_leaving_atom": 87}, {"atoms": "Si3–Cl4", "group": "Cl", "length_ang": 2.301, "bond_order": 0.57, "charge": -0.54, "hydrogen_bonds_accepted": 0, "angle_from_the_leaving_atom": 177}, {"atoms": "Si3–O5", "group": "O(Si)", "length_ang": 1.639, "bond_order": 0.7, "charge": -1.01, "hydrogen_bonds_accepted": 0, "angle_from_the_leaving_atom": 92}, {"atoms": "Si3–O11", "group": "OH", "length_ang": 1.664, "bond_order": 0.72, "charge": -0.86, "hydrogen_bonds_accepted": 1, "angle_from_the_leaving_atom": 90}], "other_changing_bonds": [{"atoms": "O7–H28", "length_ang": 1.189, "bond_order": 0.43}, {"atoms": "O9–H28", "length_ang": 1.228, "bond_order": 0.4}]}, {"point": "intermediate 3", "what": "an adduct", "molecules": "Si₄H₁₁O₄Cl + 3 H₂O", "free_energy_at_25_C_kJ_per_mol": {"ωB97M-V": 52.3, "PBE0-D3(BJ)": 51.7, "r²SCAN-D4": 47.9, "LC-ωPBE-D3(BJ)": 51.6, "ωB97M-V in C-PCM": 53.5}, "energy_without_thermal_terms_by_ωB97M-V_kJ_per_mol": -10.9, "centre": "Si3", "centre's_charge": 1.78, "centre's_neighbours": [{"atoms": "Si3–O7", "group": "OH(Si), which leaves", "length_ang": 1.866, "bond_order": 0.41, "charge": -0.85, "hydrogen_bonds_accepted": 0}, {"atoms": "Si3–O2", "group": "O(Si)", "length_ang": 1.638, "bond_order": 0.69, "charge": -1.01, "hydrogen_bonds_accepted": 0, "angle_from_the_leaving_atom": 87}, {"atoms": "Si3–Cl4", "group": "Cl", "length_ang": 2.317, "bond_order": 0.56, "charge": -0.54, "hydrogen_bonds_accepted": 0, "angle_from_the_leaving_atom": 176}, {"atoms": "Si3–O5", "group": "O(Si)", "length_ang": 1.632, "bond_order": 0.72, "charge": -1.01, "hydrogen_bonds_accepted": 0, "angle_from_the_leaving_atom": 92}, {"atoms": "Si3–O9", "group": "OH", "length_ang": 1.658, "bond_order": 0.72, "charge": -0.86, "hydrogen_bonds_accepted": 1, "angle_from_the_leaving_atom": 87}]}, {"point": "saddle 4", "what": "Between the two ends of its descents, Si3–O7 breaks.", "unstable_mode_per_cm": "110i", "that_mode_mostly_changes": ["Si3–O7"], "free_energy_at_25_C_kJ_per_mol": {"ωB97M-V": 56.4, "PBE0-D3(BJ)": 60.9, "r²SCAN-D4": 57.0, "LC-ωPBE-D3(BJ)": 59.6, "ωB97M-V in C-PCM": 58.9}, "energy_without_thermal_terms_by_ωB97M-V_kJ_per_mol": -6.3, "centre": "Si3", "centre's_charge": 1.75, "centre's_neighbours": [{"atoms": "Si3–O7", "group": "OH(Si), which leaves", "length_ang": 2.203, "bond_order": 0.23, "charge": -0.86, "hydrogen_bonds_accepted": 0}, {"atoms": "Si3–O2", "group": "O(Si)", "length_ang": 1.641, "bond_order": 0.69, "charge": -1.0, "hydrogen_bonds_accepted": 1, "angle_from_the_leaving_atom": 84}, {"atoms": "Si3–Cl4", "group": "Cl", "length_ang": 2.178, "bond_order": 0.69, "charge": -0.46, "hydrogen_bonds_accepted": 0, "angle_from_the_leaving_atom": 177}, {"atoms": "Si3–O5", "group": "O(Si)", "length_ang": 1.631, "bond_order": 0.7, "charge": -1.0, "hydrogen_bonds_accepted": 0, "angle_from_the_leaving_atom": 80}, {"atoms": "Si3–O12", "group": "OH", "length_ang": 1.617, "bond_order": 0.82, "charge": -0.91, "hydrogen_bonds_accepted": 0, "angle_from_the_leaving_atom": 86}]}, {"point": "the products' complex", "molecules": "Si₃H₇O₃Cl + SiH₄O + 3 H₂O", "free_energy_at_25_C_kJ_per_mol": {"ωB97M-V": 29.5, "PBE0-D3(BJ)": 25.0, "r²SCAN-D4": 23.8, "LC-ωPBE-D3(BJ)": 27.5, "ωB97M-V in C-PCM": 33.1}, "energy_without_thermal_terms_by_ωB97M-V_kJ_per_mol": -26.8, "centre": "Si3", "centre's_charge": 1.78, "centre's_neighbours": [{"atoms": "Si3–O7", "group": "OH(Si), which leaves", "length_ang": 3.797, "bond_order": 0, "charge": -0.9, "hydrogen_bonds_accepted": 1}, {"atoms": "Si3–O2", "group": "O(Si)", "length_ang": 1.609, "bond_order": 0.74, "charge": -1.01, "hydrogen_bonds_accepted": 0}, {"atoms": "Si3–Cl4", "group": "Cl", "length_ang": 2.077, "bond_order": 0.83, "charge": -0.38, "hydrogen_bonds_accepted": 0}, {"atoms": "Si3–O5", "group": "O(Si)", "length_ang": 1.607, "bond_order": 0.74, "charge": -1.01, "hydrogen_bonds_accepted": 0}, {"atoms": "Si3–O9", "group": "OH", "length_ang": 1.617, "bond_order": 0.78, "charge": -0.91, "hydrogen_bonds_accepted": 1}]}], "barrier": {"at_25_C_kJ_per_mol": {"ωB97M-V": 67.0, "PBE0-D3(BJ)": 64.5, "r²SCAN-D4": 58.6, "LC-ωPBE-D3(BJ)": 64.5, "ωB97M-V in C-PCM": 74.5}, "range_over_the_methods_kJ_per_mol": 15.9, "that_range_as_percent_of_ωB97M-V's_barrier": 24, "by_ωB97M-V_it_runs": "from the separate reactants to saddle 2", "its_parts_by_ωB97M-V_kJ_per_mol": {"energy_in_a_vacuum": 31.6, "the_continuum": -24.7, "zero_point_energy": 3.3, "thermal_enthalpy": -4.8, "minus_T_times_entropy": 61.6}, "the_same_rise_by_the_structures'_B3LYP-D4_kJ_per_mol": 78.6}, "rates": [{"celsius": 25, "barrier_by_ωB97M-V_kJ_per_mol": 67.0, "log10_of_the_rate_per_second_in_pure_water": {"ωB97M-V": 1.1, "PBE0-D3(BJ)": 1.5, "r²SCAN-D4": 2.5, "LC-ωPBE-D3(BJ)": 1.5, "ωB97M-V in C-PCM": -0.3}}, {"celsius": 80, "barrier_by_ωB97M-V_kJ_per_mol": 78.0, "log10_of_the_rate_per_second_in_pure_water": {"ωB97M-V": 1.3, "PBE0-D3(BJ)": 1.7, "r²SCAN-D4": 2.6, "LC-ωPBE-D3(BJ)": 1.7, "ωB97M-V in C-PCM": 0.2}}, {"celsius": 160, "barrier_by_ωB97M-V_kJ_per_mol": 93.8, "log10_of_the_rate_per_second_in_pure_water": {"ωB97M-V": 1.6, "PBE0-D3(BJ)": 2.0, "r²SCAN-D4": 2.7, "LC-ωPBE-D3(BJ)": 1.9, "ωB97M-V in C-PCM": 0.7}}], "net_reaction": {"about": "That bond's reaction with the neutral reagent, between separate molecules in the continuum with no explicit water, each at 1 mol/L but for water, which is pure. Against eight measured equilibria, ωB97M-V's net reactions are 28 kJ/mol (109%) too favourable for the four in which HF replaces a borate's OH, and 6 (47%) off on average for the rest.", "smiles": "O + [SiH3]O[Si](Cl)(O[SiH3])O[SiH3] >> O[SiH3] + O[Si](Cl)(O[SiH3])O[SiH3]", "free_energy_at_25_C_kJ_per_mol": {"ωB97M-V": 7.6, "PBE0-D3(BJ)": 8.4, "r²SCAN-D4": 6.4, "LC-ωPBE-D3(BJ)": 10.5, "CCSD(T)": 10.2, "ωB97M-V in C-PCM": 8.2}, "energy_without_thermal_terms_by_ωB97M-V_kJ_per_mol": 18.1}, "other_saddles_or_held_points": {"about": "These are the structures' own B3LYP-D4 energies, with no thermal terms, above the reactants' complex. None is on the paths above.", "list": [{"between": ["intermediate 3", "a side reaction's product"], "is_a_saddle": true, "energy_kJ_per_mol": 31.7, "changing_bonds_ang": ["Si–Cl 2.30", "O–H 1.19", "O–H 1.57", "O–H 1.23"]}, {"between": ["an adduct", "a side reaction's product"], "is_a_saddle": true, "energy_kJ_per_mol": 34.0, "changing_bonds_ang": ["O–H 1.19", "Si–Cl 2.30", "O–H 1.23", "O–H 1.58"]}, {"between": ["intermediate 3", "intermediate 1"], "is_a_saddle": true, "energy_kJ_per_mol": 57.8, "changing_bonds_ang": ["O–H 1.57", "O–H 1.21", "O–H 1.02", "O–H 1.21", "O–H 1.02", "O–H 1.57"]}, {"between": ["intermediate 1", "an adduct"], "is_a_saddle": true, "energy_kJ_per_mol": 57.8, "changing_bonds_ang": ["O–H 1.57", "O–H 1.02", "O–H 1.22", "O–H 1.02", "O–H 1.20", "O–H 1.57"]}, {"between": ["the reactants' complex", "intermediate 2"], "is_a_saddle": true, "energy_kJ_per_mol": 60.1, "changing_bonds_ang": ["O–H 1.19", "O–H 1.23", "O–H 1.59"]}]}, "starts_in_the_search": 9854, "series": ["Si(OSiH₃)₂R–OSiH₃, in which what changes is the group R on the centre", "Si(OSiH₃)₂Cl–OSiH₃ with each etchant"], "structures_ang": {"the separate cluster": ["Si -2.147 -0.123 1.710", "O -0.904 -0.178 0.624", "Si 0.536 0.230 0.038", "Cl 1.531 1.336 1.479", "O 0.398 1.128 -1.287", "Si -0.341 2.349 -2.125", "O 1.414 -1.072 -0.302", "Si 2.034 -2.541 0.139", "H -3.301 0.547 1.069", "H -2.501 -1.512 2.077", "H -1.717 0.632 2.909", "H 0.199 3.647 -1.661", "H -0.042 2.149 -3.559", "H -1.802 2.292 -1.888", "H 2.637 -3.148 -1.068", "H 3.063 -2.338 1.184", "H 0.944 -3.398 0.659"], "the reactants' complex": ["Si -0.912 3.200 -0.194", "O -0.035 1.896 0.337", "Si 1.258 0.946 0.208", "Cl 2.952 2.120 0.389", "O 1.236 -0.143 1.382", "Si 1.985 -1.212 2.401", "O 1.314 0.207 -1.228", "Si 1.501 0.371 -2.871", "O -2.299 -0.025 1.414", "O -2.292 -0.456 -1.304", "O -0.331 -2.362 -0.909", "O -1.151 -2.515 1.716", "H -1.573 2.844 -1.470", "H -1.919 3.504 0.844", "H -0.001 4.349 -0.392", "H 2.101 -2.525 1.731", "H 3.334 -0.689 2.722", "H 1.174 -1.316 3.631", "H 2.885 0.811 -3.159", "H 1.239 -0.954 -3.469", "H 0.531 1.373 -3.369", "H -1.590 0.613 1.590", "H -2.334 -0.083 0.427", "H -1.569 -1.131 -1.278", "H -1.945 0.268 -1.847", "H 0.463 -1.804 -0.899", "H -0.561 -2.491 0.044", "H -1.601 -1.634 1.709", "H -1.862 -3.160 1.845"], "saddle 1": ["Si -3.866 1.333 -0.641", "O -2.455 0.649 -0.114", "Si -0.894 0.444 -0.476", "Cl -0.807 1.535 -2.341", "O 0.206 1.271 0.367", "Si 1.311 2.497 0.296", "O -0.428 -1.012 -1.037", "Si -0.857 -2.607 -0.817", "O 2.314 -0.798 -1.879", "O 3.275 -0.543 0.683", "O -1.026 -0.782 1.502", "O 1.412 -0.990 2.616", "H -3.710 2.802 -0.743", "H -4.899 1.002 0.365", "H -4.241 0.771 -1.958", "H 0.612 3.787 0.090", "H 2.270 2.267 -0.807", "H 2.020 2.512 1.595", "H -2.290 -2.711 -0.469", "H -0.009 -3.225 0.223", "H -0.606 -3.272 -2.116", "H 1.348 -0.853 -1.744", "H 2.447 0.023 -2.379", "H 2.953 -0.641 -0.247", "H 4.023 -1.155 0.757", "H -1.621 -0.344 2.129", "H -0.140 -0.836 1.955", "H 1.566 -0.299 3.278", "H 2.092 -0.826 1.912"], "intermediate 1": ["Si 2.309 -0.606 -1.159", "O 0.850 -0.220 -0.496", "Si -0.130 -0.479 0.777", "Cl 1.366 -2.071 1.669", "O 0.017 0.466 2.097", "Si 0.793 0.599 3.547", "O -1.328 -1.580 0.723", "Si -1.713 -3.144 1.081", "O 0.193 2.299 -3.194", "O -0.326 2.998 -0.639", "O -1.588 0.216 -2.852", "O -1.317 0.761 -0.006", "H 2.364 -2.040 -1.524", "H 2.428 0.214 -2.389", "H 3.419 -0.267 -0.240", "H 2.261 0.648 3.363", "H 0.333 1.879 4.138", "H 0.427 -0.513 4.452", "H -1.556 -3.414 2.528", "H -0.891 -4.088 0.291", "H -3.138 -3.307 0.707", "H 1.088 1.941 -3.296", "H -0.397 1.505 -3.173", "H 0.489 3.187 -0.147", "H -0.043 2.826 -1.579", "H -1.598 0.265 -1.877", "H -1.233 -0.663 -3.052", "H -0.917 1.701 -0.213", "H -2.159 0.888 0.462"], "saddle 2": ["Si 2.814 0.281 1.204", "O 1.720 -0.247 0.068", "Si 0.561 0.644 -0.757", "Cl 1.277 1.911 -2.375", "O -1.035 0.356 -0.398", "Si -1.997 0.905 0.824", "O 0.673 1.966 0.342", "Si 0.801 3.591 0.444", "O -0.692 -2.735 -1.420", "O 0.728 -2.808 0.812", "O -3.310 -2.334 -1.171", "O 0.393 -0.657 -1.999", "H 3.753 -0.849 1.404", "H 2.159 0.591 2.496", "H 3.567 1.459 0.717", "H -2.277 2.356 0.699", "H -3.277 0.162 0.705", "H -1.403 0.625 2.153", "H 2.168 4.058 0.101", "H -0.172 4.282 -0.440", "H 0.514 3.972 1.850", "H -0.184 -1.710 -1.723", "H -1.675 -2.591 -1.287", "H 1.111 -1.932 0.589", "H 0.243 -2.667 1.640", "H -3.817 -3.139 -0.983", "H -3.547 -1.718 -0.458", "H -0.287 -2.918 -0.524", "H 1.191 -0.853 -2.513"], "intermediate 2": ["Si 3.738 1.311 0.140", "O 2.138 1.047 -0.150", "Si 0.754 0.411 0.454", "Cl 1.928 0.204 2.618", "O 0.582 -1.220 0.499", "Si 0.502 -2.460 -0.582", "O -0.109 0.634 -1.061", "Si 0.472 1.304 -2.463", "O -2.579 -0.060 -0.998", "O -2.951 -1.429 1.007", "O -0.323 1.325 1.336", "O -1.834 -0.189 3.073", "H 3.945 2.346 1.177", "H 4.293 1.809 -1.143", "H 4.441 0.061 0.507", "H 0.745 -3.715 0.165", "H -0.830 -2.524 -1.227", "H 1.541 -2.295 -1.629", "H -0.656 1.258 -3.426", "H 1.603 0.522 -3.014", "H 0.882 2.714 -2.269", "H -2.751 -0.672 -0.102", "H -2.767 -0.609 -1.780", "H -3.900 -1.550 1.168", "H -2.583 -0.969 1.820", "H -2.439 0.381 3.572", "H -1.007 1.730 0.778", "H -1.588 0.208 -1.045", "H -1.246 0.428 2.576"], "saddle 3": ["Si 3.683 1.307 0.012", "O 2.073 1.001 -0.181", "Si 0.755 0.360 0.559", "Cl 1.896 0.129 2.543", "O 0.500 -1.257 0.485", "Si 0.520 -2.489 -0.606", "O -0.168 0.637 -1.030", "Si 0.468 1.362 -2.404", "O -2.480 -0.067 -1.057", "O -2.963 -1.464 1.077", "O -0.350 1.295 1.378", "O -1.875 -0.143 3.191", "H 3.913 2.334 1.052", "H 4.153 1.824 -1.296", "H 4.425 0.069 0.341", "H 0.751 -3.747 0.140", "H -0.771 -2.575 -1.327", "H 1.613 -2.281 -1.588", "H -0.659 1.374 -3.367", "H 1.580 0.566 -2.962", "H 0.894 2.750 -2.128", "H -2.687 -0.610 -0.221", "H -2.621 -0.663 -1.811", "H -3.910 -1.603 1.227", "H -2.629 -0.997 1.888", "H -2.488 0.443 3.661", "H -1.022 1.707 0.812", "H -1.302 0.281 -1.053", "H -1.300 0.456 2.663"], "intermediate 3": ["Si -0.405 2.370 -2.805", "O -0.129 1.406 -1.493", "Si 1.045 0.679 -0.612", "Cl 2.689 1.337 -2.106", "O 1.752 1.512 0.600", "Si 1.397 2.333 1.985", "O -0.319 0.070 0.507", "Si -1.977 0.319 0.256", "O 1.461 -0.909 -0.846", "O -0.668 -3.756 1.380", "O -0.373 -2.961 -1.206", "O 0.274 -1.470 2.349", "H -0.019 1.682 -4.057", "H -1.865 2.627 -2.814", "H 0.321 3.654 -2.679", "H 0.089 3.018 1.854", "H 1.351 1.397 3.133", "H 2.468 3.331 2.200", "H -2.292 1.758 0.336", "H -2.397 -0.267 -1.031", "H -2.612 -0.408 1.377", "H 0.252 -2.207 -1.106", "H 2.223 -1.042 -1.430", "H -1.605 -3.864 1.601", "H -0.050 -2.372 2.053", "H -1.163 -2.580 -1.619", "H -0.649 -3.515 0.418", "H -0.035 -0.593 1.304", "H 1.236 -1.548 2.449"], "saddle 4": ["Si -0.506 0.522 2.765", "O -0.696 -0.502 1.472", "Si -1.266 -0.348 -0.059", "Cl -3.304 -1.011 0.335", "O -1.627 1.170 -0.534", "Si -2.896 2.192 -0.816", "O 0.754 0.428 -0.468", "Si 1.062 1.907 -1.176", "O 1.068 -2.738 1.773", "O 1.409 -1.994 -2.397", "O 2.612 -1.371 0.024", "O -0.914 -1.521 -1.115", "H -1.790 1.204 3.049", "H -0.095 -0.314 3.913", "H 0.537 1.530 2.465", "H -3.650 2.432 0.435", "H -3.793 1.629 -1.851", "H -2.306 3.461 -1.299", "H 2.531 1.984 -1.371", "H 0.384 2.001 -2.487", "H 0.626 3.010 -0.293", "H 0.332 -2.098 1.702", "H 3.484 -1.138 0.375", "H 2.038 -1.830 -1.661", "H 1.637 -1.336 -3.071", "H 1.519 -0.181 -0.245", "H 2.168 -1.944 0.703", "H -0.037 -1.580 -1.580", "H 0.717 -3.566 1.410"], "the products' complex": ["Si 0.263 -3.463 -0.450", "O 0.035 -1.974 0.229", "Si -0.420 -0.970 1.400", "Cl -1.255 -2.117 2.917", "O -1.534 0.071 0.894", "Si -2.984 0.517 0.246", "O 1.009 0.913 -1.571", "Si 0.177 -0.050 -2.628", "O 0.876 -0.187 1.969", "O 0.125 3.099 -0.168", "O 2.858 -0.138 0.023", "O 0.568 2.355 2.397", "H -0.016 -4.508 0.562", "H 1.666 -3.556 -0.908", "H -0.661 -3.606 -1.597", "H -3.920 0.827 1.351", "H -3.526 -0.586 -0.580", "H -2.764 1.722 -0.585", "H 0.092 0.658 -3.929", "H 0.880 -1.344 -2.807", "H -1.200 -0.303 -2.143", "H 1.737 0.519 -1.009", "H -0.823 3.203 -0.343", "H 0.409 2.690 1.474", "H 0.399 2.317 -0.705", "H 2.294 -0.186 0.827", "H 3.561 0.493 0.239", "H 1.369 2.807 2.705", "H 0.784 0.798 2.192"]}, "run_times": ["search by a learned potential (OrbMol-v2) plus a model of solvation (29 atoms): 620 s on 32 vCPUs (AMD EPYC).", "convergence of saddles, with the descents to their ends, by B3LYP-D4 in C-PCM water, in PySCF, 8 runs (29 atoms): 618 to 2,314 s each on 16 vCPUs (AMD EPYC).", "relaxation of the lowest candidates by B3LYP-D4 in C-PCM water, in PySCF, 6 runs (29 atoms): 60 to 886 s each on 16 vCPUs (AMD EPYC).", "vibrations by B3LYP-D4 in C-PCM water, in PySCF, 9 runs (29 atoms): 566 to 989 s each on 32 vCPUs (AMD EPYC, Intel Xeon).", "def2-TZVPD single points in PySCF, in four functionals in SMD water, and in ωB97M-V also in C-PCM and a vacuum, 12 runs (29 atoms): 605 to 986 s each on 8 vCPUs (AMD EPYC, Intel Xeon).", "search by a learned potential (OrbMol-v2) plus a model of solvation, 3 runs (12 to 17 atoms): 133 to 287 s each on 16 vCPUs (AMD EPYC).", "relaxation of the lowest candidates by B3LYP-D4 in C-PCM water, in PySCF, 2 runs (14 to 17 atoms): 153 to 188 s each on 8 vCPUs (AMD EPYC).", "vibrations by B3LYP-D4 in C-PCM water, in PySCF, 2 runs (14 to 17 atoms): 212 to 233 s each on 16 vCPUs (AMD EPYC).", "relaxation of the lowest candidates by B3LYP-D4 in C-PCM water, in PySCF, 3 runs (3 to 12 atoms): 17 to 133 s each on 4 vCPUs (AMD EPYC).", "vibrations by B3LYP-D4 in C-PCM water, in PySCF, 3 runs (3 to 12 atoms): 7 to 235 s each on 4 vCPUs (AMD EPYC, Intel Xeon).", "search by a learned potential (OrbMol-v2) plus a model of solvation, 2 runs (3 to 6 atoms): 10 to 18 s each on 4 vCPUs (AMD EPYC).", "def2-TZVPD single points in PySCF, in four functionals in SMD water, and in ωB97M-V also in C-PCM and a vacuum, 5 runs (3 to 17 atoms): 18 to 267 s each on 4 vCPUs (AMD EPYC, Intel Xeon)."]}